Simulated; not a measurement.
{"series": "Ions by the loss of NHtBu from As(NHtBu)X2, in the gas", "what_changes": "the ligand X", "about": "These values are gathered from the members' own records, and the series may have further members that aren't given here. A pair of members is compared in the methods that have both. The methods disagree on it if two put it in opposite orders, each by more than any stated margin, and it's otherwise too close to tell if one is within that margin. Signs are counted likewise. A percentage is null where the mean size is within the margin. Agreement between methods doesn't show that they're right.", "quantities": [{"quantity": "the threshold at 0 K of dissociative attachment, with the electron on what is lost, in eV", "methods_and_checks": ["A threshold is the least energy that an electron has to bring for the parts at rest, with no barrier or resonance calculated, and a negative one means that the step gives out energy. Single points in PySCF, in a triple-zeta basis with diffuse functions (quadruple zeta for CCSD(T)), on ωB97X-D3(BJ) structures, with a shared spin–orbit shift and, unless the value is vertical, zero-point energy. A member may never have been made. Each ion has the lowest form that any start reached. Other isomers weren't searched for, and may lie lower. Thresholds of attachment aren't checked against measurements."], "members": [{"member": "e⁻ + AsH2(NHtBu) → AsH2 + NHtBu⁻ (X = H)", "ωB97M-V": 1.76, "PBE0-D3(BJ)": 1.83, "r²SCAN-D4": 1.65, "B2GP-PLYP-D3(BJ)": 1.79, "CCSD(T)": 1.71}, {"member": "e⁻ + AsMe2(NHtBu) → AsMe2 + NHtBu⁻ (X = Me)", "ωB97M-V": 1.98, "PBE0-D3(BJ)": 2.0, "r²SCAN-D4": 1.84, "B2GP-PLYP-D3(BJ)": 1.99, "CCSD(T)": 1.96}, {"member": "e⁻ + AsCl2(NHtBu) → AsCl2 + NHtBu⁻ (X = Cl)", "ωB97M-V": 2.08, "PBE0-D3(BJ)": 2.13, "r²SCAN-D4": 1.98, "B2GP-PLYP-D3(BJ)": 2.13, "CCSD(T)": 2.07}], "agreement": {"margin": 0.05, "all methods": {"on_each_member's_sign": {"agree": 3, "disagree": 0}, "on_each_pair's_order": {"agree": 3, "disagree": 0}}, "PBE0-D3(BJ) against ωB97M-V": {"on_each_member's_sign": {"agree": 3, "disagree": 0}, "on_each_pair's_order": {"agree": 3, "disagree": 0}, "mean_difference": 0.0467, "mean_absolute_difference_as_percent_of_the_mean_size": 2.4, "mean_absolute_difference_in_changes_between_members_as_percent_of_their_mean_size": 15.6}, "r²SCAN-D4 against ωB97M-V": {"on_each_member's_sign": {"agree": 3, "disagree": 0}, "on_each_pair's_order": {"agree": 3, "disagree": 0}, "mean_difference": -0.117, "mean_absolute_difference_as_percent_of_the_mean_size": 6.0, "mean_absolute_difference_in_changes_between_members_as_percent_of_their_mean_size": 12.5}, "B2GP-PLYP-D3(BJ) against ωB97M-V": {"on_each_member's_sign": {"agree": 3, "disagree": 0}, "on_each_pair's_order": {"agree": 3, "disagree": 0}, "mean_difference": 0.03, "mean_absolute_difference_as_percent_of_the_mean_size": 1.5, "mean_absolute_difference_in_changes_between_members_as_percent_of_their_mean_size": 12.5}, "CCSD(T) against ωB97M-V": {"on_each_member's_sign": {"agree": 3, "disagree": 0}, "on_each_pair's_order": {"agree": 3, "disagree": 0}, "mean_difference": -0.0267, "mean_absolute_difference_as_percent_of_the_mean_size": 1.4, "mean_absolute_difference_in_changes_between_members_as_percent_of_their_mean_size": 12.5}}}, {"quantity": "the threshold at 0 K of dissociative ionisation, in eV", "methods_and_checks": ["A threshold is the least energy that an electron has to bring for the parts at rest, with no barrier or resonance calculated, and a negative one means that the step gives out energy. Single points in PySCF, in a triple-zeta basis with diffuse functions (quadruple zeta for CCSD(T)), on ωB97X-D3(BJ) structures, with a shared spin–orbit shift and, unless the value is vertical, zero-point energy. A member may never have been made. Each ion has the lowest form that any start reached. Other isomers weren't searched for, and may lie lower. The check that follows covers only the members that are marked as within it. On 16 measured thresholds of dissociative ionisation (of halomethanes, three hydrides and three carbonyls), ωB97M-V is off by a mean of 0.25 eV (2.1%), which passes the limit of 3% that was set beforehand, as do its trends."], "members": [{"member": "e⁻ + AsH2(NHtBu) → AsH2⁺ + NHtBu + 2 e⁻ (X = H)", "ωB97M-V": 11.81, "PBE0-D3(BJ)": 11.93, "r²SCAN-D4": 11.95, "B2GP-PLYP-D3(BJ)": 11.86, "CCSD(T)": 11.87}, {"member": "e⁻ + AsMe2(NHtBu) → AsMe2⁺ + NHtBu + 2 e⁻ (X = Me)", "ωB97M-V": 10.48, "PBE0-D3(BJ)": 10.47, "r²SCAN-D4": 10.42, "B2GP-PLYP-D3(BJ)": 10.55, "CCSD(T)": 10.63}, {"member": "e⁻ + AsCl2(NHtBu) → AsCl2⁺ + NHtBu + 2 e⁻ (X = Cl)", "ωB97M-V": 11.42, "PBE0-D3(BJ)": 11.4, "r²SCAN-D4": 11.28, "B2GP-PLYP-D3(BJ)": 11.46, "CCSD(T)": 11.49}], "agreement": {"margin": 0.05, "all methods": {"on_each_member's_sign": {"agree": 3, "disagree": 0}, "on_each_pair's_order": {"agree": 3, "disagree": 0}}, "PBE0-D3(BJ) against ωB97M-V": {"on_each_member's_sign": {"agree": 3, "disagree": 0}, "on_each_pair's_order": {"agree": 3, "disagree": 0}, "mean_difference": 0.03, "mean_absolute_difference_as_percent_of_the_mean_size": 0.4, "mean_absolute_difference_in_changes_between_members_as_percent_of_their_mean_size": 10.5}, "r²SCAN-D4 against ωB97M-V": {"on_each_member's_sign": {"agree": 3, "disagree": 0}, "on_each_pair's_order": {"agree": 3, "disagree": 0}, "mean_difference": -0.02, "mean_absolute_difference_as_percent_of_the_mean_size": 1.0, "mean_absolute_difference_in_changes_between_members_as_percent_of_their_mean_size": 21.1}, "B2GP-PLYP-D3(BJ) against ωB97M-V": {"on_each_member's_sign": {"agree": 3, "disagree": 0}, "on_each_pair's_order": {"agree": 3, "disagree": 0}, "mean_difference": 0.0533, "mean_absolute_difference_as_percent_of_the_mean_size": 0.5, "mean_absolute_difference_in_changes_between_members_as_percent_of_their_mean_size": 2.3}, "CCSD(T) against ωB97M-V": {"on_each_member's_sign": {"agree": 3, "disagree": 0}, "on_each_pair's_order": {"agree": 3, "disagree": 0}, "mean_difference": 0.0933, "mean_absolute_difference_as_percent_of_the_mean_size": 0.8, "mean_absolute_difference_in_changes_between_members_as_percent_of_their_mean_size": 6.8}}}, {"quantity": "the threshold at 0 K of dissociative attachment, with the electron on what remains, in eV", "methods_and_checks": ["A threshold is the least energy that an electron has to bring for the parts at rest, with no barrier or resonance calculated, and a negative one means that the step gives out energy. Single points in PySCF, in a triple-zeta basis with diffuse functions (quadruple zeta for CCSD(T)), on ωB97X-D3(BJ) structures, with a shared spin–orbit shift and, unless the value is vertical, zero-point energy. A member may never have been made. Each ion has the lowest form that any start reached. Other isomers weren't searched for, and may lie lower. Thresholds of attachment aren't checked against measurements."], "members": [{"member": "e⁻ + AsH2(NHtBu) → AsH2⁻ + NHtBu (X = H)", "ωB97M-V": 1.31, "PBE0-D3(BJ)": 1.27, "r²SCAN-D4": 1.12, "B2GP-PLYP-D3(BJ)": 1.39, "CCSD(T)": 1.3}, {"member": "e⁻ + AsMe2(NHtBu) → AsMe2⁻ + NHtBu (X = Me)", "ωB97M-V": 2.08, "PBE0-D3(BJ)": 2.04, "r²SCAN-D4": 1.9, "B2GP-PLYP-D3(BJ)": 2.12, "CCSD(T)": 2.07}, {"member": "e⁻ + AsCl2(NHtBu) → AsCl2⁻ + NHtBu (X = Cl)", "note": "The methods disagree on the spin of AsCl2⁻: the triplet is lower in r²SCAN-D4, by up to 0.04 eV. The relaxed AsCl2⁻ is taken as the singlet in every method.", "ωB97M-V": 1.05, "PBE0-D3(BJ)": 1.08, "r²SCAN-D4": 1.01, "B2GP-PLYP-D3(BJ)": 1.15, "CCSD(T)": 1.09}], "agreement": {"margin": 0.05, "all methods": {"on_each_member's_sign": {"agree": 3, "disagree": 0}, "on_each_pair's_order": {"agree": 3, "disagree": 0}}, "PBE0-D3(BJ) against ωB97M-V": {"on_each_member's_sign": {"agree": 3, "disagree": 0}, "on_each_pair's_order": {"agree": 3, "disagree": 0}, "mean_difference": -0.0167, "mean_absolute_difference_as_percent_of_the_mean_size": 2.5, "mean_absolute_difference_in_changes_between_members_as_percent_of_their_mean_size": 6.8}, "r²SCAN-D4 against ωB97M-V": {"on_each_member's_sign": {"agree": 3, "disagree": 0}, "on_each_pair's_order": {"agree": 3, "disagree": 0}, "mean_difference": -0.137, "mean_absolute_difference_as_percent_of_the_mean_size": 9.2, "mean_absolute_difference_in_changes_between_members_as_percent_of_their_mean_size": 14.6}, "B2GP-PLYP-D3(BJ) against ωB97M-V": {"on_each_member's_sign": {"agree": 3, "disagree": 0}, "on_each_pair's_order": {"agree": 3, "disagree": 0}, "mean_difference": 0.0733, "mean_absolute_difference_as_percent_of_the_mean_size": 5.0, "mean_absolute_difference_in_changes_between_members_as_percent_of_their_mean_size": 5.8}, "CCSD(T) against ωB97M-V": {"on_each_member's_sign": {"agree": 3, "disagree": 0}, "on_each_pair's_order": {"agree": 3, "disagree": 0}, "mean_difference": 0.00667, "mean_absolute_difference_as_percent_of_the_mean_size": 1.4, "mean_absolute_difference_in_changes_between_members_as_percent_of_their_mean_size": 4.9}}}]}